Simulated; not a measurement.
{"formula": "CdMn2Cl6", "space_group": "C2/m", "property": "band gap", "method": {"name": "HSE06, without phonons or spin–orbit coupling", "program": "dft"}, "notes": ["Whether the gap is direct is judged in the zone of the magnetic cell, which is twice as large as the crystal's primitive cell and folds its bands.", "Excitations within a partly filled d shell can absorb light far below this gap.", "The remaining notes are on the crystal's structure and ground state.", "r²SCAN+U+rVV10 can choose the wrong magnetic order, or give one to a crystal that really has none."], "caution": "The crystal's structure or ground state is in some doubt; see the notes after the results.", "values": {"band_gap_eV": 4.69, "gap_type": "indirect", "least_direct_gap_eV": 4.72, "sizes_of_the_largest_moments_within_atomic_spheres_μB": {"Mn": 4.51}}, "structure": {"cell": {"a": 15.867, "b": 3.736, "c": 7.261, "beta": 100.49}, "sites": [["Cd", "2a", 0, 0, 0], ["Mn", "4i", 0.332, 0, 0.6649], ["Cl", "4i", 0.1686, 0, 0.0958], ["Cl", "4i", 0.1694, 0, 0.5761], ["Cl", "4i", 0.4954, 0, 0.7452]], "relaxed_in": "r²SCAN+U+rVV10 (U = 1.7 eV on Mn)", "starting_structure": "a calculated one from the Alexandria database"}, "ground_state": {"method": "r²SCAN+U+rVV10", "program": "dft", "energy_above_hull_meV_per_atom": 3, "band_gap_eV": 3.9, "magnetic_order": "antiferromagnetic", "kind_of_order_is_decided_in_this_method": false}, "notes_on_the_results": {"notes": ["The remaining notes are on the crystal's structure and ground state.", "The magnetic order is undecided, since the lowest states are too close to rank with confidence.", "The gap depends on the order: in r²SCAN+U+rVV10 and on the same k-points, another state, with a net moment of 10.0 μB per formula unit, has a gap that is 0.06 eV narrower."], "on_the_method": {"known_error": "We have no test on such salts of divalent manganese, and in our tests on ten ionic halides without moments, to which it gave 4 to 6 eV, HSE06 was 1.1 to 2.6 eV narrower than the measured band gap."}}, "run_times": {"this_property": ["HSE06 single point with band energies (18 atoms, 15 k-points, bands at 10 k-points, spin-polarised): 41 s on 16 vCPUs (Intel Xeon)."]}}